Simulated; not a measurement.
{"formula": "V2CrIrN", "space_group": "P4/mmm", "property": "orbital make-up of the electronic states", "method": {"name": "r²SCAN, with Löwdin's projections of the states", "program": "our DFT code", "known_error": "In our tests on 61 crystals, our DFT code and VASP agreed within 0.05 eV on a centre and 1 point on a share nine times in ten, but another choice of orbitals often changes a share by 10 to 60% of itself, and typically moves a centre by 0.1 eV, or by 0.3 for an early metal's d and 0.7 for a metal's p."}, "notes": ["Our DFT code projects the states on free atoms' orbitals, made orthogonal by Löwdin's method, and our own script averages over energy, so counts and shares are approximate.", "A shell's centre is the mean energy of the middle 80% of its filled states, over all its element's atoms, and its marks are the means around their 10% and 90% points. Its count includes its share of the bonds, so a formally empty shell has one too.", "What a shell has below the lowest energy that is counted, as in the 2s bands of N, O and F, is left out, so its count can be short.", "Energies are from the Fermi level, and states are counted down to −12 eV. A shell may have gaps between its marks, so its centre is a mean and needn't be a level. Weight in a distant band can pull a mark far out, and the centre too.", "Densities of states are of both spins, and are converged to about 5%, except beside narrow peaks and in dips. Those at the Fermi level are averaged over about 0.1 eV, so beside a steep edge they take in its tail.", "The rest of the states lies in shells that aren't named, such as most elements' outer s, or in no orbital, as between the atoms. Most metals' empty p shells aren't projected on, so their neighbours' counts and shares take in part of that weight.", "These states are calculated without spin–orbit coupling, which would split Ir 5d.", "The remaining notes are on the crystal's structure and ground state.", "r²SCAN can give a metal moments that are too large, or that the real one lacks, and can choose the wrong order.", "r²SCAN puts the magnetic metals Cr, Fe and Co too low in energy beside many of their compounds, so this crystal's energy above the hull may be too high."], "caution": "The crystal's structure or ground state is in some doubt; see the notes after the results.", "values": {"filled_shells": {"V 3d": {"electrons_per_atom": 3.7, "centre_eV": -2.43, "lower_mark_eV": -6.1, "upper_mark_eV": -0.4}, "Cr 3d": {"electrons_per_atom": 4.9, "centre_eV": -2.5, "lower_mark_eV": -5.9, "upper_mark_eV": -0.7}, "Ir 5d": {"electrons_per_atom": 8.0, "centre_eV": -3.15, "lower_mark_eV": -4.5, "upper_mark_eV": -1.1}, "N 2p": {"electrons_per_atom": 4.1, "centre_eV": -6.5, "lower_mark_eV": -7.8, "upper_mark_eV": -4.1}}, "states_at_the_fermi_level_per_eV_per_atom": 0.61, "mean_states_per_eV_per_atom_in_ranges_from_the_fermi_level": {"−1.5 to 0 eV": 0.87, "−0.3 to 0 eV": 0.67, "0 to 0.3 eV": 0.75, "0 to 1.5 eV": 1.0}, "shares_at_the_fermi_level_percent": {"V 3d": 59, "Cr 3d": 20, "Ir 5d": 14, "N 2p": 2, "the rest": 5}, "states_at_the_fermi_level_per_eV_per_atom_of_its_element": {"V 3d": 0.9, "Cr 3d": 0.6, "Ir 5d": 0.43, "N 2p": 0.066}}, "structure": {"cell": {"a": 3.903, "c": 3.861}, "sites": [["V", "2e", 0, 0.5, 0.5], ["Cr", "1a", 0, 0, 0], ["Ir", "1c", 0.5, 0.5, 0], ["N", "1b", 0, 0, 0.5]], "relaxed_in": "r²SCAN", "starting_structure": "a calculated one from the Alexandria database"}, "ground_state": {"method": "r²SCAN", "program": "our DFT code", "energy_above_hull_meV_per_atom": 102, "magnetic_order": "ferrimagnetic", "kind_of_order_is_decided_in_this_method": false}, "notes_on_the_results": {"notes": ["Within 1.5 eV of the Fermi level the density of states, per eV and atom and averaged over about 0.1 eV, is highest (1.19) at +0.65 eV. Within 1.5 eV of the Fermi level it is lowest (0.61) at the Fermi level.", "The remaining notes are on the crystal's structure and ground state.", "The magnetic order is undecided, since the lowest states are too close to rank with confidence.", "In its magnetic order, a distortion shifts atoms by up to 0.09 Å, which is averaged out in the structure that is given."]}, "run_times": {"this_property": ["Our DFT code, r²SCAN single point with density of states (20 atoms, 7×7×7 k-mesh, 13×13×13 k-mesh for the density of states, spin-polarised): 2.3 min on 16 vCPUs (AMD EPYC)."]}}